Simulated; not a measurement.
{"formula": "BaSO4", "space_group": "Pnma", "property": "elastic stiffness", "method": {"name": "r²SCAN, from the stresses under strains of about 1% with the atoms relaxed, at 0 K", "program": "dft", "known_error": "In our tests of r²SCAN on semiconductors and insulators without moments, the bulk modulus was typically 6% from the measured one (167 crystals), and the shear modulus 4%, mostly too high (57)."}, "notes": ["The constants are the independent ones, in Voigt's notation, with x along a and y in the plane of a and b.", "The first three moduli are a polycrystal's, as Hill's means of Reuss's and Voigt's bounds, and they give the sound speeds and the Debye temperature. The hydrostatic bulk modulus is a single crystal's, in the limit of zero pressure. The minimum conductivity is Cahill's estimate of what vibrations alone would carry in the same solid fully disordered, at high temperature, and isn't the crystal's.", "An elastically stable crystal can still have unstable vibrations.", "The remaining notes are on the crystal's structure and ground state.", "The gap in r²SCAN is typically 20 to 30% too narrow, by our tests."], "caution": "Some of these results are doubtful; see the notes after them.", "structure": {"cell": {"a": 8.905, "b": 5.454, "c": 7.177}, "sites": [["Ba", "4c", 0.1845, 0.25, 0.1577], ["S", "4c", 0.0635, 0.25, 0.6906], ["O", "4c", 0.1851, 0.25, 0.5502], ["O", "4c", 0.4135, 0.25, 0.8942], ["O", "8d", 0.0807, 0.0291, 0.8115]], "relaxed_in": "r²SCAN", "starting_structure": "a calculated one from the Materials Project"}, "values": {"bulk_modulus_GPa": 58.6, "shear_modulus_GPa": 20.2, "young_modulus_GPa": 54.2, "poisson_ratio": 0.35, "elastically_stable": true, "elastic_constants_GPa": {"C11": 97.1, "C12": 51.8, "C13": 35.2, "C22": 83.4, "C23": 32.5, "C33": 110, "C44": 6.9, "C55": 29.1, "C66": 25.0}, "density_g_per_cm3": 4.45, "hydrostatic_bulk_modulus_GPa": 58.4, "bulk_modulus_bounds_GPa": [58.4, 58.8], "shear_modulus_bounds_GPa": [16.7, 23.6], "universal_anisotropy_index": 2.1, "bulk_over_shear_modulus": 2.91, "young_moduli_along_x_y_z_GPa": [62.6, 53.8, 93.7], "linear_compressibilities_along_x_y_z_per_TPa": [4.55, 6.99, 5.58], "longitudinal_sound_speed_km_per_s": 4.38, "transverse_sound_speed_km_per_s": 2.13, "mean_sound_speed_km_per_s": 2.39, "debye_temperature_K": 292, "minimum_lattice_thermal_conductivity_W_per_m_K": 0.81}, "measured": ["The measured bulk modulus is 58.6 GPa, at room temperature, by x-ray diffraction under pressure, on a powder (Santamaría-Pérez et al., Physical Review B, 2011).", "The measured isotropic shear modulus is 22.8 GPa (quoted by Schmitt, Treatise on Geophysics, 2015).", "The measured isotropic Poisson's ratio is 0.318, from the bulk and shear moduli (assessed by Schmitt, Treatise on Geophysics, 2015).", "The measured longitudinal speed of sound is 4.37 km/s, from the elastic moduli and density (assessed by Schmitt, Treatise on Geophysics, 2015).", "The measured transverse speed of sound is 2.26 km/s, from the shear modulus and density (assessed by Schmitt, Treatise on Geophysics, 2015).", "A bulk modulus that is fitted to volumes under pressure depends on how fast the fit lets it rise with pressure, and can be off by several per cent. At room temperature it also tends to lie below its value at 0 K.", "Crystals usually soften as they warm, so a modulus that is measured at room temperature tends to lie below the true one at 0 K.", "Measured: Poisson's ratio 0.33 (barite, isotropic polycrystal average).", "Measured: Poisson's ratio 0.31 (barite, isotropic polycrystalline average).", "Measured: Young's modulus 57.8 GPa (barite, polycrystal, natural massive barite).", "Measured: bulk modulus 55 GPa (barite, 298 K, adiabatic, Voigt-Reuss-Hill average).", "Measured: bulk modulus 54.5 GPa (barite, adiabatic).", "Measured: bulk modulus 54.5 GPa (barite).", "Measured: density 4.499 g/cm³ (barite, listed as specific gravity).", "Measured: density 4.5 g/cm³ (rhombic).", "Measured: density 4.5 g/cm³ (barite, pure).", "Measured: longitudinal speed of sound 4340 m/s, or 4.34 km/s (barite, isotropic average, natural mineral).", "Measured: longitudinal speed of sound 4.37 km/s (barite, isotropic polycrystal average).", "Measured: longitudinal speed of sound 4.49 km/s (barite, isotropic polycrystal average).", "Measured: shear modulus 23.2 GPa (barite, single crystal, 298 K, isotropic average).", "Measured: shear modulus 22.8 GPa (barite, 298 K, Voigt-Reuss-Hill average).", "Measured: transverse speed of sound 2.22 km/s (barite, isotropic polycrystal average).", "Measured: transverse speed of sound 2.27 km/s (barite, isotropic polycrystalline average)."], "ground_state": {"method": "r²SCAN", "program": "dft", "energy_above_hull_meV_per_atom": 0, "magnetic_order": "none"}, "notes_on_the_results": {"notes": ["The crystal is so anisotropic that its polycrystal's shear modulus, and what follows from that, is only a rough guide.", "The remaining notes are on the crystal's structure and ground state.", "The crystal's relaxation began in space group P2_12_12_1 with 24 atoms in the primitive cell, and ended within 0.03 Å of the higher symmetry of space group Pnma.", "Learned potentials relaxed some other structures of this formula and put them higher, and DFT didn't calculate them, so one may still be lower."]}, "run_times": {"this_property": ["r²SCAN relaxation in a fixed cell for the elastic constants, 7 runs (24 atoms, 48 k-points): from 12 s (1 step) to 36 s (5 steps) on 16 vCPUs (AMD EPYC), summing to 3.2 min."]}}